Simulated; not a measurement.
{"formula": "AgAl5", "space_group": "P4/mmm", "property": "orbital make-up of the electronic states", "method": {"name": "r²SCAN, with Löwdin's projections of the states", "program": "our DFT code", "known_error": "In our tests on 61 crystals, our DFT code and VASP agreed within 0.05 eV on a centre and 1 point on a share nine times in ten, but another choice of orbitals often changes a share by 10 to 60% of itself, and typically moves a centre by 0.1 eV, or by 0.3 for an early metal's d and 0.7 for a metal's p."}, "notes": ["Our DFT code projects the states on free atoms' orbitals, made orthogonal by Löwdin's method, and our own script averages over energy, so counts and shares are approximate.", "A shell's centre is the mean energy of the middle 80% of its filled states, over all its element's atoms, and its marks are the means around their 10% and 90% points. Its count includes its share of the bonds, so a formally empty shell has one too.", "Energies are from the Fermi level, and states are counted down to −12 eV, or −17 for Al 3p. A shell may have gaps between its marks, so its centre is a mean and needn't be a level. Weight in a distant band can pull a mark far out, and the centre too.", "Densities of states are of both spins, and are converged to about 5%, except beside narrow peaks and in dips. Those at the Fermi level are averaged over about 0.1 eV, so beside a steep edge they take in its tail.", "The rest of the states lies in shells that aren't named, such as most elements' outer s, or in no orbital, as between the atoms. Most metals' empty p shells aren't projected on, so their neighbours' counts and shares take in part of that weight."], "caution": "The crystal's structure or ground state is in some doubt; see the notes after the results.", "structure": {"cell": {"a": 2.868, "c": 11.779}, "sites": [["Ag", "1a", 0, 0, 0], ["Al", "1d", 0.5, 0.5, 0.5], ["Al", "2g", 0, 0, 0.3348], ["Al", "2h", 0.5, 0.5, 0.1686]], "relaxed_in": "r²SCAN", "starting_structure": "a calculated one from the Alexandria database"}, "values": {"filled_shells": {"Ag 4d": {"electrons_per_atom": 9.7, "centre_eV": -5.96, "lower_mark_eV": -7.2, "upper_mark_eV": -4.5}, "Al 3p": {"electrons_per_atom": 2.1, "centre_eV": -4.44, "lower_mark_eV": -8.9, "upper_mark_eV": -0.9}}, "states_at_the_fermi_level_per_eV_per_atom": 0.35, "mean_states_per_eV_per_atom_in_ranges_from_the_fermi_level": {"−1.5 to 0 eV": 0.33, "−0.3 to 0 eV": 0.35, "0 to 0.3 eV": 0.36, "0 to 1.5 eV": 0.36}, "shares_at_the_fermi_level_percent": {"Al 3p": 58, "Ag 4d": 3, "the rest": 39}, "states_at_the_fermi_level_per_eV_per_atom_of_its_element": {"Ag 4d": 0.067, "Al 3p": 0.24}}, "ground_state": {"method": "r²SCAN", "program": "our DFT code", "energy_above_hull_meV_per_atom": 28, "magnetic_order": "none"}, "notes_on_the_results": {"notes": ["Within 1.5 eV of the Fermi level the density of states, per eV and atom and averaged over about 0.1 eV, is highest (0.38) at the upper end of that range. Within 1.5 eV of the Fermi level it is lowest (0.30) at −1.25 eV.", "The remaining notes are on the crystal's structure and ground state.", "Another structure of this formula, one from Alexandria in space group P-3m1, lies 12 meV per atom below the crystal."]}, "run_times": {"this_property": ["Our DFT code, r²SCAN single point with density of states (6 atoms, 432 k-points, 3,174-point k-mesh for the density of states): 49 s on 4 vCPUs (Intel Xeon)."]}}